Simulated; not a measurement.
{"formula": "Zr2FePtBi2", "space_group": "I-42d", "property": "dielectric response", "method": {"name": "r²SCAN perturbation theory, at 0 K", "program": "dft", "known_error": "In our tests of r²SCAN on salts of Pb or Bi, without spin–orbit coupling, the static permittivity was typically 17% from the measured one and up to 68% (12 crystals), and the electronic permittivity was typically 26% too low where it was over 10 (6 crystals)."}, "notes": ["The indices and the reflectance, at normal incidence, hold well below the gap and above the vibrations, and the polarisability is by Clausius and Mossotti's relation. A single permittivity is a mean over directions, and the single index and the reflectance follow from the mean electronic permittivity. The principal indices are listed lowest first, and the birefringence is their spread.", "Tensors have x along a and y in the plane of a and b, and a Born tensor is that of the atom at its site's listed position, with a row for each direction of the field.", "The listed frequencies are harmonic, at Γ and transverse, with each degenerate set given once. Stability away from Γ wasn't calculated.", "The static permittivity is for a cell that keeps its shape, so it leaves out any part from a piezoelectric strain.", "The remaining notes are on the crystal's structure and ground state.", "r²SCAN puts the magnetic metals Cr, Fe and Co too low in energy beside many of their compounds, so one that has been made can seem unstable, most of all where that element is among its competing phases."], "caution": "Some of these results are doubtful; see the notes after them.", "values": {"static_permittivity": 32.2, "electronic_permittivity": 20.5, "ionic_permittivity": 11.7, "refractive_index": 4.53, "principal_refractive_indices": [4.502, 4.545, 4.545], "birefringence": 0.043, "reflectance_below_the_gap": 0.408, "electronic_polarisability_Å3_per_formula_unit": 26.5, "static_permittivity_tensor": [[31.5, 0, 0], [0, 31.5, 0], [0, 0, 33.6]], "electronic_permittivity_tensor": [[20.7, 0, 0], [0, 20.7, 0], [0, 0, 20.3]], "born_charges_e": [{"site": "Zr", "mean": 2.95, "tensor": [[2.9, 0, 0], [0, 3.02, 0.83], [0, 0.88, 2.93]]}, {"site": "Fe", "mean": -6.79, "tensor": [[-6.83, 0.74, 0], [-0.74, -6.83, 0], [0, 0, -6.71]]}, {"site": "Pt", "mean": -3.47, "tensor": [[-3.44, -0.37, 0], [0.37, -3.44, 0], [0, 0, -3.52]]}, {"site": "Bi", "mean": 2.18, "tensor": [[2.26, 0, 0], [0, 2.1, 0.12], [0, 0.18, 2.18]]}], "infrared_active_frequencies_cm-1": [77, 79, 102, 120, 121, 141, 154, 166, 176, 191, 199, 213, 217, 233], "permittivity_that_each_adds": [0.86, 0.08, 0.05, 0.6, 0.07, 0.94, 1.55, 0.06, 0.07, 0.63, 0.23, 2.31, 0.54, 3.69], "other_optical_frequencies_cm-1": [76, 83, 84, 89, 117, 190, 197, 211, 215, 239], "highest_polar_longitudinal_frequency_cm-1": 268}, "structure": {"cell": {"a": 6.374, "c": 12.62}, "sites": [["Zr", "8d", 0.2437, 0.25, 0.125], ["Fe", "4a", 0, 0, 0], ["Pt", "4b", 0, 0, 0.5], ["Bi", "8d", 0.7707, 0.25, 0.125]], "relaxed_in": "r²SCAN", "starting_structure": "a calculated one from the Open Quantum Materials Database"}, "ground_state": {"method": "r²SCAN", "program": "dft", "energy_above_hull_meV_per_atom": 71, "magnetic_order": "none"}, "notes_on_the_results": {"notes": ["The k-mesh may be coarse for the vibrations. It wasn't refined further, since a small error in their forces would change the static permittivity by under 4%.", "The least direct gap is only 1.04 eV in r²SCAN, whose gaps are usually too narrow, and spin–orbit coupling is left out, so the electronic permittivity and the figures that follow from it may be far off.", "Of the 11.7 that the ions add to the mean permittivity, 3.69 comes from the vibration at 233 cm⁻¹ (kinetic energy 82% Fe and 14% Zr), 2.31 from that at 213 cm⁻¹ (58% Fe and 36% Zr) and 1.55 from that at 154 cm⁻¹ (79% Zr and 12% Bi). The lowest vibration that adds 0.1 or more is at 77 cm⁻¹ (72% Bi and 18% Zr), and adds 0.86. The polar vibrations' mean frequency, weighted by what each adds and taken over inverse squares, is 156 cm⁻¹.", "The lowest optical vibration's kinetic energy is 70% Bi and 30% Zr, and the highest one's 97% Fe.", "The remaining notes are on the crystal's structure and ground state.", "Spin–orbit coupling narrows the gap in r²SCAN little, if at all. In our tests on such compounds of Pb, Bi or Po, that gap was typically 20 to 30% narrower than HSE06's, which may itself be too wide."]}, "run_times": {"this_property": ["r²SCAN DFPT Γ-point phonons, permittivity and Born charges with their ground state (12 atoms, 5×5×5 k-mesh, further k-points of its own for the field's response): 96 s on 16 vCPUs (Intel Xeon)."]}}